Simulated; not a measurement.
{"formula": "CaMg3Zn8", "space_group": "R3m", "property": "relaxed structure and formation energy", "method": {"name": "r²SCAN", "program": "dft", "known_error": "On alloys and other crystals with few anions or none in our tests, it missed measured formation enthalpies by 0.05 eV per atom and volumes by 1.5% on average. Its competing phases and elements may have used any of our builds. Put on one zero, their energies agreed within 0.13 meV per atom in nine of ten, but about one magnetic run in fifty ended in another state."}, "notes": ["A learned potential took the relaxation's first steps, and DFT finished it. No distortion of lower symmetry was looked for, except any that an order of spins or orbitals brings, so the crystal may be unstable against one.", "The hull is built from a list of measured and predicted phases of these elements, in the same method. Most of those were relaxed by a learned potential and then loosely by DFT, which in a few left the potential's cell as it was.", "The states at the Fermi level are averaged over about 0.1 eV.", "A label such as Mg1 counts that element's sites, in the structure's order.", "The formation energy is relative to fcc Ca, hcp Mg and hcp Zn."], "structure": {"cell": {"a": 5.231, "c": 25.759}, "sites": [["Ca", "3a", 0, 0, 0], ["Mg", "3a", 0, 0, 0.1257], ["Mg", "3a", 0, 0, 0.4986], ["Mg", "3a", 0, 0, 0.6215], ["Zn", "3a", 0, 0, 0.3121], ["Zn", "3a", 0, 0, 0.8123], ["Zn", "9b", 0.1654, 0.8346, 0.3978], ["Zn", "9b", 0.1674, 0.8326, 0.8935]], "relaxed_in": "r²SCAN", "before_relaxation": {"source": "a calculated one from the Alexandria database", "space_group": "R3m", "cell": {"a": 5.31, "c": 26.022}, "sites": [["Ca", "3a", 0, 0, 0], ["Mg", "3a", 0, 0, 0.1264], ["Mg", "3a", 0, 0, 0.4989], ["Mg", "3a", 0, 0, 0.6214], ["Zn", "3a", 0, 0, 0.312], ["Zn", "3a", 0, 0, 0.8121], ["Zn", "9b", 0.1653, 0.8347, 0.3979], ["Zn", "9b", 0.1679, 0.8321, 0.8931]]}}, "values": {"formation_energy_eV_per_atom": -0.186, "energy_above_hull_meV_per_atom": 30, "cohesive_energy_eV_per_atom": 1.77, "band_gap_eV": 0.0, "states_at_fermi_level_per_eV_per_atom": 0.25, "unenhanced_sommerfeld_coefficient_mJ_per_K2_per_mol_of_atoms": 0.59, "density_g_per_cm3": 5.19, "volume_Å3_per_atom": 16.96, "magnetic_order": "none", "dimensions_of_bonding": 3, "is_polar": true, "nearest_neighbours_Å": {"Zn–Zn": 2.58, "Mg–Zn": 3.0, "Ca–Zn": 3.07}, "neighbours": {"Ca": "12 Zn (3 at 3.07, 6 at 3.10 and 3 at 3.13 Å) and 4 Mg at 3.24 Å", "Mg1": "12 Zn (3 at 3.01, 6 at 3.05 and 3 at 3.06 Å), 3 Mg at 3.19 Å and 1 Ca at 3.24 Å", "Mg2": "12 Zn (3 at 3.00 and 9 at 3.06 Å) and 4 Mg (1 at 3.17 and 3 at 3.19 Å)", "Mg3": "12 Zn (6 at 3.06, 3 at 3.08 and 3 at 3.21 Å), 1 Mg at 3.17 Å and 3 Ca at 3.24 Å", "Zn1": "6 Zn (3 at 2.66 and 3 at 2.67 Å), 3 Ca at 3.07 Å and 3 Mg at 3.08 Å [icosahedron]", "Zn2": "6 Zn (3 at 2.58 and 3 at 2.59 Å) and 6 Mg at 3.06 Å [icosahedron]", "Zn3": "6 Zn at 2.59 to 2.67 Å, 4 Mg (1 at 3.00, 2 at 3.05 and 1 at 3.21 Å) and 2 Ca at 3.10 Å [icosahedron]", "Zn4": "6 Zn at 2.58 to 2.66 Å, 5 Mg (1 at 3.01 and 4 at 3.06 Å) and 1 Ca at 3.13 Å [icosahedron]"}, "lowest_mixture_of_other_formulas": [{"formula": "CaMgZn5", "space_group": "Pnma", "share_of_atoms": 0.583, "formation_energy_eV_per_atom": -0.263, "structure_is_from": "Alexandria"}, {"formula": "MgZn2", "space_group": "P6_3/mmc", "share_of_atoms": 0.375, "formation_energy_eV_per_atom": -0.165, "structure_is_from": "the Materials Project"}, {"formula": "Mg", "share_of_atoms": 0.042}], "energy_above_that_mixture_meV_per_atom": 30}, "notes_on_the_results": {"notes": ["Another structure of this formula, one from Alexandria in space group P3m1, lies 9 meV per atom below the crystal. That structure has a formation energy of −0.195 eV per atom and 16.9 Å³ per atom, and is listed with 12 atoms in its primitive cell. On its own mesh of k-points, that structure's gap is zero in r²SCAN.", "No lower state came from starting with parallel spins."]}, "run_times": {"relaxation_and_ground_state": ["The learned potential PET-MAD, first guess at the structure, which DFT may not use (12 atoms): 14 s on 4 vCPUs (AMD EPYC).", "r²SCAN single point, 5 runs (12 atoms): from 13 s (196 k-points, light settings) to 30 s (500 k-points) on 4 vCPUs, summing to 99 s.", "r²SCAN relaxation (12 atoms, 196 k-points, 4 steps): 10 s on 16 vCPUs (AMD EPYC).", "r²SCAN single point with band energies (12 atoms, 256 k-points, bands at 150 k-points): 17 s on 16 vCPUs (AMD EPYC).", "Together these used 15 vCPU-minutes."]}}